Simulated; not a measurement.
{"formula": "Zr6CO", "space_group": "R32", "property": "electric field gradients and quadrupole couplings", "method": {"name": "r²SCAN", "program": "dft", "known_error": "In our tests on 74 crystals, 83 quadrupole couplings of various elements lay typically 10% from the measured ones, and within 25% four times in five, though small ones can be far off."}, "notes": ["The gradients are for atoms at rest. Vzz is the tensor's principal value of largest size. A coupling is the size of eQVzz/h, for the isotope's tabulated quadrupole moment Q (Stone, IAEA, INDC(NDS)-0833, 2021). A site's number counts its element's sites in the structure's order."], "caution": "Some of these results are doubtful; see the notes after them.", "values": {"sites": {"Zr1": {"Vzz_1e21_V_per_m2": -14.8, "asymmetry": 0.31, "isotope": "91Zr", "quadrupole_coupling_size_MHz": 63.1, "highest_NQR_line_MHz": 18.6}, "Zr2": {"Vzz_1e21_V_per_m2": -3.41, "asymmetry": 0.38, "isotope": "91Zr", "quadrupole_coupling_size_MHz": 14.5, "highest_NQR_line_MHz": 4.23}, "Zr3": {"Vzz_1e21_V_per_m2": -9.38, "asymmetry": 0.21, "isotope": "91Zr", "quadrupole_coupling_size_MHz": 39.9, "highest_NQR_line_MHz": 11.9}, "C": {"Vzz_1e21_V_per_m2": -0.18, "asymmetry": 0.0}, "O": {"Vzz_1e21_V_per_m2": -0.2, "asymmetry": 0.0, "Vzz_axis": "along c", "isotope": "17O", "quadrupole_coupling_size_MHz": 0.125, "highest_NQR_line_MHz": 0.037}}}, "structure": {"cell": {"a": 5.693, "c": 31.79}, "sites": [["Zr", "9d", 0.3444, 0, 0], ["Zr", "9e", 0.3447, 0, 0.5], ["Zr", "18f", 0.003, 0.6547, 0.4172], ["C", "6c", 0, 0, 0.2908], ["O", "6c", 0, 0, 0.126]], "relaxed_in": "r²SCAN", "starting_structure": "a calculated one, made by putting other elements into a structure from the Materials Project or the Crystallography Open Database and relaxing it with the learned potential PET-OMat"}, "ground_state": {"method": "r²SCAN", "program": "dft", "energy_above_hull_meV_per_atom": 51, "magnetic_order": "none"}, "notes_on_the_results": {"notes": ["By Löwdin's projections, O's p orbital along the axis of Vzz holds 1.65 electrons, and the two across it 1.64 each on average. These counts move charge from anions to cations, so they compare only between sites with like neighbours, and to about 0.03 electron. In our tests an imbalance of under 0.2 electron followed the gradient poorly.", "At Zr1, Zr2, Zr3 and C, a coarser mesh of k-points may change the gradient by up to a quarter, or by 0.04 × 10²¹ V/m² where it is small.", "The remaining notes are on the crystal's structure and ground state.", "Another structure of this formula, one from Alexandria in space group P-31c, lies 12 meV per atom below the crystal."]}, "run_times": {"this_property": ["r²SCAN single point with electric field gradients, 2 runs (16 atoms): 16 s (392 k-points) and 20 s (722 k-points) on 16 vCPUs (AMD EPYC).", "r²SCAN single point (16 atoms, 392 k-points): 16 s on 16 vCPUs (AMD EPYC).", "Together these used 14 vCPU-minutes."]}}